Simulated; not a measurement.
{"formula": "Ti4PtIn", "space_group": "C2/m", "property": "optical response and colour of a metal", "method": {"name": "r²SCAN", "program": "dft", "known_error": "In our tests on 21 metals, its reflectance near 633 nm missed the measured one by 4 percentage points in the median, but by 19 to 28 in copper, TiN and AuAl₂, and in an earlier test by 38 in VN."}, "notes": ["The spectrum is that of independent particles, without local fields or spin–orbit coupling. The free electrons' damping isn't calculated, but taken as 0.1 eV. The transitions between bands are smeared by 0.1 eV, and their lifetimes, which would smooth peaks and dips, are left out.", "A reflectance is a flat surface's at normal incidence, and the colour is that of its mirror reflection in daylight. They and ε are means over polarisations. The film is free-standing and has that mean ε, and the sunlight is AM1.5G. The sphere is far smaller than the wavelength, and a value for a range is a mean over photon energy.", "The lowest plasmon is taken as the first energy at which ε₁ rises through zero with an ε₂ under 2, or under 5 if that zero is sharp. The strongest peak of energy loss can lie far higher. Over 8 eV ε₁ often grazes zero, so the plasmon can be many eV wide, and another zero could have counted. Its energy hasn't been tested against measurement."], "values": {"unscreened_plasma_energy_of_free_electrons_eV": 3.51, "least_unscreened_plasma_energy_over_polarisations_eV": 2.33, "polarisation_of_plasmon_and_onset": "in the direction in which the crystal conducts best", "lowest_plasmon_eV": 14.75, "interband_onset_eV": null, "reflectance_percent": {"450 nm": 51, "550 nm": 55, "633 nm": 56, "650 nm": 56}, "permittivity_at_633_nm": {"ε1": -0.06, "ε2": 23}, "interband_ε2": {"0.5 eV": 51, "0.75 eV": 46, "1 eV": 42, "1.25 eV": 36, "1.5 eV": 29, "2 eV": 22, "3 eV": 15, "5 eV": 9.2}, "plasmonic_quality_−ε1/ε2_at_633_nm": 0.0, "colour_CIELAB": {"L*": 79, "a*": 0, "b*": 4, "C*": 4}, "sunlight_absorbed_by_an_opaque_piece_percent": 42, "daylight_through_a_10_nm_film_percent": 22, "width_of_hyperbolic_range_eV": 0.0, "absorption_of_a_small_sphere_in_water_um2_per_um3": {"400 to 700 nm": 15, "700 to 1350 nm": 4.4}, "mean_interband_ε2_from_800_to_2500_nm": 40}, "structure": {"cell": {"a": 10.312, "b": 3.248, "c": 6.431, "beta": 107.89}, "sites": [["Ti", "4i", 0.3289, 0, 0.6781], ["Ti", "4i", 0.336, 0, 0.152], ["Pt", "2a", 0, 0, 0], ["In", "2c", 0, 0, 0.5]], "relaxed_in": "r²SCAN", "starting_structure": "a calculated one from the Alexandria database"}, "ground_state": {"method": "r²SCAN", "program": "dft", "energy_above_hull_meV_per_atom": 102, "magnetic_order": "none"}, "notes_on_the_results": {"notes": ["The free electrons' plasma energy is 3.51 eV (4.7 along b, 3.1 perpendicular to the ab plane and 2.3 along a). The plasmon is given for light polarised in the direction in which the crystal conducts best. That polarisation's ε₁ first rises through zero at 1.19 eV, but with an ε₂ of 30 that is too damped to count as a plasmon. The lowest zero that is sharp, or has little loss, is the plasmon at 14.75 eV.", "For light polarised in the direction in which the crystal conducts best, the ε₂ of the transitions between bands is already over 1 at 0.3 eV, the lowest energy that is looked at, so no onset is given. A clear window, in which it stays under 1 just above the plasmon, is looked for only where the plasmon lies under 5 eV.", "At 633 nm, by axis, ε is −3.8 + 25i along b, −2.5 + 21i nearly perpendicular to the ab plane and 6.1 + 22i at 5° from a. Depending on the polarisation, the reflectance runs from 52 to 60%, a contrast of 8 points.", "The absorption of a small sphere of it in water has no strong, clear peak between 0.5 and 5 eV, but rises to 58 μm² per μm³ by 5 eV. The sphere's plasmon needs ε₁ near −3.5 and a small ε₂.", "From 0.3 eV, the lowest energy that is looked at, to 3.20 eV, ε₁ is negative for one polarisation and positive for another, and that is the widest of several such stretches. But to count as hyperbolic it has to be larger in size than ε₂ in both, and no such range is 0.05 eV wide. Within that stretch it comes nearest at 0.68 eV, where ε is −26 + 47i along b and 15 + 35i nearly perpendicular to the bc plane."]}, "run_times": {"this_property": ["r²SCAN single point with independent-particle optics (6 atoms, 756 k-points, 97 bands, k·p interpolation between the k-points): 2.3 min on 4 vCPUs (Intel Xeon)."]}}